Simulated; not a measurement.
{"formula": "Be2PH", "space_group": "Pm", "property": "band gap under pressure", "method": {"name": "r²SCAN, from cells of slightly less and more volume with the shape and atoms relaxed, at 0 K", "program": "dft", "known_error": "In our tests of r²SCAN on nine mostly stiff crystals without moments, the gap's dE/d ln V was on average 1.0 eV from the measured one and its dE/dP 7 meV per GPa, though a soft crystal's error per GPa can be many times that."}, "notes": ["The remaining notes are on the crystal's structure and ground state.", "The gap in r²SCAN is typically 20 to 30% too narrow, by our tests."], "structure": {"cell": {"a": 4.626, "b": 3.516, "c": 5.8, "beta": 110.17}, "sites": [["Be", "1a", 0, 0, 0], ["Be", "1a", 0.4352, 0, 0.7766], ["Be", "1b", 0.0713, 0.5, 0.3125], ["Be", "1b", 0.6108, 0.5, 0.3109], ["P", "1a", 0.3729, 0, 0.386], ["P", "1b", 0.6948, 0.5, 0.9682], ["H", "1a", 0.1427, 0, 0.8172], ["H", "1b", 0.9172, 0.5, 0.4914]], "relaxed_in": "r²SCAN", "starting_structure": "a calculated one from the Open Quantum Materials Database"}, "values": {"gap_slope_with_pressure_meV_per_GPa": -38.5, "gap_slope_with_log_volume_eV": 2.84, "least_direct_gap_slope_with_log_volume_eV": 3.37, "hydrostatic_bulk_modulus_GPa": 74.0}, "ground_state": {"method": "r²SCAN", "program": "dft", "energy_above_hull_meV_per_atom": 11, "band_gap_eV": 2.65, "magnetic_order": "none"}, "notes_on_the_results": {"notes": ["With 2% less and more volume (steps of 0.02 in ln V), and the shape and atoms relaxed, the pressure changes by +1.53 and −1.43 GPa, which is a bulk modulus of 74.0 GPa. Each 1% of volume changes a by 0.36%, b by 0.20% and c by 0.36%, and the angles too.", "The r²SCAN gap changes by −59 meV when squeezed and by +55 meV when stretched, so dE/d ln V is 2.84 eV and dE/dP is −38.5 meV per GPa.", "The least direct gap changes by −68 meV when squeezed and by +66 meV when stretched, so its dE/d ln V is 3.37 eV and its dE/dP is −45.6 meV per GPa."]}, "run_times": {"this_property": ["r²SCAN relaxation in a fixed cell, 7 runs (8 atoms, 420 k-points): from 4 s (2 steps) to 12 s (5 steps) on 16 vCPUs (Intel Xeon), summing to 56 s.", "r²SCAN single point with band energies, 3 runs (8 atoms): from 8 s (96 k-points, bands at 101 k-points) to 8 s (100 k-points, bands at 100 k-points) on 4 vCPUs (Intel Xeon), summing to 24 s.", "Together these used 17 vCPU-minutes."]}}